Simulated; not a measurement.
{"formula": "SrSi(PO4)2", "space_group": "C2/m", "property": "spin–orbit splittings at the band edges", "method": {"name": "r²SCAN with spin–orbit coupling", "program": "dft", "known_error": "In our tests on 11 semiconductors with no atom heavier than tellurium, r²SCAN's split-off energies were typically 5% under the measured ones (in Carrier and Wei, arXiv:cond-mat/0403409), while its gaps are usually too narrow, and its spin splittings have had only one test against measurement (Sakano et al., arXiv:1205.3005)."}, "notes": ["The bands, and so the gap, were made self-consistent with spin–orbit coupling, with no atom moved.", "The crystal has an inversion, which with time reversal keeps every level twofold, so no band's spins are split.", "Coordinates of k are in the reciprocal axes of the conventional cell.", "The remaining notes are on the crystal's structure and ground state.", "The gap in r²SCAN is typically 20 to 30% too narrow, by our tests."], "structure": {"cell": {"a": 7.774, "b": 4.973, "c": 7.264, "beta": 94.26}, "sites": [["Sr", "2a", 0, 0, 0], ["Si", "2c", 0, 0, 0.5], ["P", "4i", 0.3654, 0, 0.7017], ["O", "4i", 0.2199, 0, 0.5502], ["O", "4i", 0.3135, 0, 0.8977], ["O", "8j", 0.0213, 0.2471, 0.3238]], "relaxed_in": "r²SCAN", "starting_structure": "a calculated one from the Open Quantum Materials Database"}, "values": {"r²SCAN_gap_without_the_coupling_eV": 6.33, "r²SCAN_gap_with_the_coupling_eV": 6.33, "valence_top_at": "zone-boundary point k = (1, 0, 0)", "conduction_bottom_at": "Γ", "valence_spin_splitting_meV": 0, "valence_spin_splitting_coefficient_α_eV_Å": 0, "conduction_spin_splitting_meV": 0, "conduction_spin_splitting_coefficient_α_eV_Å": 0}, "ground_state": {"method": "r²SCAN", "program": "dft", "energy_above_hull_meV_per_atom": 0, "magnetic_order": "none"}, "notes_on_the_results": {"notes": ["Without the coupling, neither edge is a threefold level that lies clear of the other bands, so no split-off energy is given."]}, "run_times": {"this_property": ["r²SCAN+SOC single point with band energies (12 atoms, 64 k-points, with a search for the band edges over many further k-points): 12 s on 16 vCPUs (AMD EPYC)."]}}